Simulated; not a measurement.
{"formula": "Sr2Pt2In", "space_group": "C2/c", "property": "relaxed structure and formation energy", "method": {"name": "r²SCAN", "program": "our DFT code", "known_error": "On alloys and other crystals with few anions or none in our tests, it missed measured formation enthalpies by 0.05 eV per atom and volumes by 1.5% on average."}, "notes": ["A learned potential took the relaxation's first steps, and DFT finished it. No distortion of lower symmetry was looked for, except any that an order of spins or orbitals brings, so the crystal may be unstable against one.", "The values with spin–orbit coupling rest on a further run, with no atom moved. All the others leave it out. In our tests on six compounds, our DFT code and VASP differed by 0.01 eV per atom on average in the coupling's effect on the formation energy.", "The hull is built from a list of measured and predicted phases of these elements, in the same method. Most of those were relaxed by a learned potential and then loosely by DFT, which in a few left the potential's cell as it was.", "In our tests the cohesive energies of 22 transition metals missed by 0.4 eV per atom on average, and a compound carries its elements' errors in proportion.", "The states at the Fermi level are averaged over about 0.1 eV.", "Our list of phases has no other structure of this formula, so none was compared."], "values": {"formation_energy_eV_per_atom": -0.92, "energy_above_hull_meV_per_atom": 0, "cohesive_energy_eV_per_atom": 4.39, "band_gap_eV": 0.0, "states_at_fermi_level_per_eV_per_atom": 0.35, "unenhanced_sommerfeld_coefficient_mJ_per_K2_per_mol_of_atoms": 0.82, "density_g_per_cm3": 8.97, "volume_Å3_per_atom": 25.19, "magnetic_order": "none", "formation_energy_with_spin_orbit_eV_per_atom": -0.886, "band_gap_with_spin_orbit_eV": 0.0, "states_at_fermi_level_with_spin_orbit_per_eV_per_atom": 0.35, "dimensions_of_bonding": 3, "is_polar": false, "nearest_neighbours_Å": {"Pt–Pt": 2.69, "Pt–In": 2.76, "Sr–Pt": 3.21}, "neighbours": {"Sr": "6 Pt at 3.21 to 3.26 Å, 4 In at 3.52 to 3.62 Å and 5 Sr at 3.80 to 3.86 Å", "Pt": "2 Pt at 2.69 and 3.29 Å, 2 In at 2.76 and 2.78 Å and 6 Sr at 3.21 to 3.26 Å", "In": "4 Pt (2 at 2.76 and 2 at 2.78 Å) and 8 Sr at 3.52 to 3.62 Å [distorted icosahedron]"}, "lowest_mixture_of_other_formulas": [{"formula": "SrPtIn", "space_group": "Pnma", "share_of_atoms": 0.6, "formation_energy_eV_per_atom": -0.882, "structure_is_from": "the Materials Project"}, {"formula": "SrPt", "space_group": "P6_3/mmc", "share_of_atoms": 0.4, "formation_energy_eV_per_atom": -0.902, "structure_is_by_analogy": true}], "energy_above_that_mixture_meV_per_atom": -30}, "measured": ["Measured at an unlisted temperature: a = 10.268 Å, b = 5.990 Å, c = 8.303 Å and β = 103.17° (Zeitschrift für Naturforschung B 62, 1563, 2007; COD 7222640). The relaxed volume is 1.3% larger. In the measured cell, the relaxed fractional coordinates put every atom within 0.02 Å of its measured place.", "Measured: volume 24.86 Å³/atom (diffraction)."], "structure": {"cell": {"a": 10.351, "b": 6.016, "c": 8.311, "beta": 103.2}, "sites": [["Sr", "8f", 0.1478, 0.1429, 0.1468], ["Pt", "8f", 0.1376, 0.3615, 0.502], ["In", "4e", 0, 0.6327, 0.25]], "relaxed_in": "r²SCAN", "before_relaxation": {"source": "a measured one from the Crystallography Open Database", "space_group": "C2/c", "cell": {"a": 10.268, "b": 5.99, "c": 8.303, "beta": 103.17}, "sites": [["Sr", "8f", 0.1482, 0.1412, 0.1478], ["Pt", "8f", 0.1361, 0.3623, 0.5026], ["In", "4e", 0, 0.6312, 0.25]]}}, "notes_on_the_results": {"notes": ["The formation energy is relative to fcc Sr (ferromagnetic in r²SCAN, unlike the real metal; the moments lower it by about 8 meV per atom), fcc Pt and tetragonal In.", "The relaxed crystal is itself among the listed phases, one from the Materials Project, and the Materials Project or the COD lists a sample in its space group.", "No lower state came from starting with parallel spins."]}, "run_times": {"relaxation_and_ground_state": ["Our DFT code, r²SCAN single point, 3 runs (10 atoms): from 11 s (144 k-points, light settings) to 37 s (144 k-points, spin-polarised, light settings) on 4 vCPUs, summing to 72 s.", "Our DFT code, r²SCAN single point, 2 runs (10 atoms): 18 s (384 k-points) and 24 s (144 k-points, spin-polarised, light settings) on 16 vCPUs.", "Our DFT code, r²SCAN relaxation (10 atoms, 192 k-points, 5 steps): 25 s on 16 vCPUs (AMD EPYC).", "Our DFT code, r²SCAN single point with band energies (10 atoms, 192 k-points, bands at 252 k-points): 15 s on 16 vCPUs (AMD EPYC).", "Our DFT code, r²SCAN single point with density of states (10 atoms, 75 k-points, 600-point k-mesh for the density of states): 4 s on one H100 GPU.", "Our DFT code, r²SCAN+SOC single point with density of states (10 atoms, 75 k-points, 600-point k-mesh for the density of states): 12 s on one H100 GPU.", "Together these used 27 vCPU-minutes and 16 s of an H100."]}}